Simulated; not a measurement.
{"formula": "MgF2", "space_group": "Pbcn", "property": "point defect", "of": {"defect": "Tm on Mg's site"}, "method": {"name": "HSE06 supercell at one k-point, with the atoms held where r²SCAN left them after a search in PBEsol, and corrected for its size, with the 4f electrons of Tm held in the core, as many as Tm³⁺ has", "program": "VASP 6.6.1, with our DFT code for the band gap and the permittivities, and pydefect 0.10.1 for the correction", "known_error": "This sort of defect wasn't checked systematically, but donors' levels deeper than 0.1 eV were 0.3 eV from measured ones on average, and anion vacancies' 0.5 eV; any level at which the 4f shell of Tm gains or loses an electron is missing, and so is any charge that needs one."}, "notes": ["Charges from +1 to −1 were calculated, in a supercell of 96 atoms whose images lie 10.7 Å apart. There, at one mean-value k-point, away from Γ, VASP relaxed nine defect structures with PBEsol, and then, with r²SCAN, the best at each charge that the defect held. A relaxation stops, often at its first step in the second functional, once it is predicted to gain under 4 meV more in the first or 8 meV in the second, and that gain is counted. One that runs out of steps may have up to 50 meV left. The size correction (after Kumagai and Oba) uses a static permittivity of 5.3 to 5.5 by axis.", "Only the nearest neighbours are listed, so longer bonds may be left out.", "The remaining notes are on the crystal's structure and ground state.", "The gap of a halide in r²SCAN is typically 25 to 35% too narrow, by our tests."], "caution": "Some of these results are doubtful; see the notes after them.", "structure": {"cell": {"a": 4.582, "b": 5.554, "c": 5.045}, "sites": [["Mg", "4c", 0, 0.1565, 0.25], ["F", "8d", 0.2297, 0.1151, 0.5822]], "relaxed_in": "r²SCAN", "starting_structure": "a calculated one from the Materials Cloud three-dimensional crystals database, as copied in the data set Massive Atomic Diversity"}, "values": {"host_band_gap_eV": 9.66, "stable_charges": [1, 0], "further_charges_may_be_stable": true, "transition_levels": [{"charges": "+1/0", "above_valence_band_eV": null, "below_conduction_band_eV": null}]}, "ground_state": {"method": "r²SCAN", "program": "our DFT code", "energy_above_hull_meV_per_atom": 7, "magnetic_order": "none"}, "notes_on_the_results": {"notes": ["VASP then ran HSE06 on two of the defect's structures and on the perfect cell, with the atoms held. Those are the states that were stable in r²SCAN or might become so, and the hybrid hasn't tested any other charge. The valence-band top is the perfect cell's highest level, moved by r²SCAN's step from its k-point to the true top, and the gap of 9.7 eV is HSE06's by our DFT code.", "As the Fermi level rises through the gap, the defect's charge goes from +1 to 0. (+1/0) isn't settled: at a charge of 0, the study in r²SCAN, with self-interaction taken out, traps its electron, and the hybrid binds it less than that study does, and by under 0.6 eV if at all, on a structure from that study. It isn't known whether the defect can turn negative.", "Counting from the valence-band top, the study from r²SCAN's energies, in the same gap, has (+1/0) at 8.18 eV. That study's energy at a charge of 0 isn't plain r²SCAN's, whose self-interaction tends to spread a carrier. The trapped electron's energy is taken from its orbital, as calculated in the same structure without that carrier. Not all of that study's levels are settled.", "At a charge of +1, it has 6 F at 2.07 to 2.19 Å, where Mg had 6 F at 1.96 to 2.02 Å.", "With self-interaction taken out, the study in r²SCAN traps an electron 1.48 eV from the conduction-band bottom, at a charge of 0. Methods can differ by half an eV or more on such a carrier, even on one structure.", "The 4f electrons of Tm are held in the core, so any band edge, level or trapping that they would bring is left out. At a charge of −1 the extra electrons spread widely from each of the search's usual starting structures that settled in PBEsol, whose conduction band lies too low. So four distorted starting structures were relaxed again at a k-point where that band lies 0.91 eV higher. The lowest structure that kept those electrons localised was relaxed in r²SCAN at the usual k-point, and kept them there too.", "These further numbers aren't settled. A state at a charge of 0 isn't counted, since a carrier is bound less than in r²SCAN with its self-interaction taken out. If it is counted, then by HSE06's own states, at +1 and 0, (+1/0) lies 0.23 eV below the conduction-band bottom.", "No starting structure put a second electron into the first one's distortion, so a state with two may lie lower than any here, which would deepen its level or add one.", "HSE06 often makes so wide a gap too narrow, by a few tenths of an eV or, in the widest, by over 2 eV, so levels may lie further from one edge or both than is given, and one just inside the true gap may be missed.", "The remaining notes are on the crystal's structure and ground state.", "The crystal lies 7 meV per atom above another structure of this formula, one from the Materials Project in space group P4_2/mnm."]}, "run_times": {"this_property": ["Our DFT code, r²SCAN single point (12 atoms, 72 k-points): 3 s on 4 vCPUs (AMD EPYC 9R05).", "Our DFT code, HSE06 single point with band energies (12 atoms, 54 k-points, bands at 1 k-point): 17 s on 16 vCPUs (AMD EPYC).", "Our DFT code, r²SCAN single point with band energies (12 atoms, 192 k-points, bands at 4 k-points): 9 s on 4 vCPUs (AMD EPYC).", "Our DFT code, r²SCAN DFPT Γ-point phonons, permittivity and Born charges with their ground state (12 atoms, 72 k-points, further k-points of its own for the field's response): 13 s on 16 vCPUs (AMD EPYC).", "pydefect, finite-size charge corrections, 14 runs: 2 to 3 s each on 4 vCPUs (AMD EPYC), summing to 32 s.", "Its runs, timed or not, include those on the perfect crystal, and the semilocal search for the defect's structures."]}}